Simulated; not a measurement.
{"film": "amorphous In–Zn oxide (In:Zn = 1:1)", "defect": "one added H", "series": "Added H atoms in amorphous In–Zn oxide (In:Zn = 1:1), from site to site", "method": "Plane-wave PAW DFT in our DFT code, at the one k-point (¼, ¼, ¼) and at the film's own fixed lattice. r²SCAN found the structures, with the middle of a smooth cutoff at 330 eV in the searches and then at 540 eV. HSE06, DD-PBE0 and HISS are single points at those structures, at 510 eV. DD-PBE0 has 1/ε∞ = 0.248 of exact exchange, by the film's calculated ε∞, and HISS is a double range-separated hybrid. An even number of electrons was relaxed without spin, and then tested for a lower magnetic state in r²SCAN, but in the hybrids only at saddles with a narrow gap. \"HSE06, relaxed\" is no single point, but has each structure converged again in HSE06. At each charge DFT relaxed starting structures about the site, and for a full shell that stayed there a learned potential proposed more. The lowest form at the site was taken, which needn't be the lowest in the cell. Where hops were searched, it then settled, step by step, into any lower minimum that it reaches with its electrons kept, either over less than 0.2 eV or, if that minimum is no hop away, by a way no higher than its lowest hop. Values are for the settled form unless they say otherwise. H was searched throughout one sphere, of radius 3.5 Å about an O, so its forms lie at different places. At +1 it's a hydroxyl. At −1 it was searched as H⁻ on metal, and separately as a hydroxyl beside two electrons that metals trap within 4.2 Å of the H, and a level takes the lower of those in each method unless it says otherwise. That second search mostly began by drawing two metals together as the O between them made way. It had no learned potential, hops or settling, so how fast its form arises is unknown, and charge 0 wasn't started from it. A formation energy has the Fermi level at the conduction edge, counts O from ½O₂ and H from ½H₂ at rest, and has Kumagai and Oba's correction for a charge's images. A level (q/q′) is the Fermi level at which those charges tie. Levels are counted from the same method's conduction edge in the perfect cell, with its atoms at rest, so a negative one is in the gap and a positive one in the band. That edge is at Γ, from a 2×2×2 mesh. Electrons that spread over more than a quarter of the atoms are the band's, and give no value. Atoms' shares and charges, lengths and harmonic wavenumbers are r²SCAN's. A free energy adds the ideal gas and three modes for each atom that comes or goes, and no other change in the film's vibrations or edges. To see whether the glass itself had relaxed, each full shell's form was undone, with any missing O put back in the best of up to 25 holes. A form one hop away wasn't, and may include such a gain. It's the end of one of the lowest few hops, and others may end lower. In, Ga and Zn count as bonded to O within 2.65, 2.35 and 2.5 Å, and to H within 2.45, 2.2 and 2.25. A bond to O is broken or made if it passes that by 0.15 Å on both sides. Coordinates are in Å from the O, the vacant site, the H or the middle of two H.", "film's_making": "The film is modelled by 7 cubic, periodic and stoichiometric cells of 162 atoms, with no surface and no hydrogen of their own. A learned potential cooled each from a melt, at 10 K/ps from 1,900 to 700 K, at no pressure. 5 more of this film's cells were dropped for beginning to crystallise. r²SCAN relaxed the cells to zero pressure, though a cube keeps a shear stress of about 1 GPa, and aged them: it put a vacancy (neutral, and +2) or a proton at each O, or a hydride beside each metal atom, relaxed, undid that and relaxed again, and kept any form that was over 0.04 eV lower with no O–O or metal–metal bond. A wider search can still find lower ones. A sputtered or ALD film isn't made so, and its structure may differ.", "known_errors": "At 34 sites r²SCAN's search was repeated with twice the effort and another seed. Of their 60 forms, 49 kept their energy within 0.05 eV. Seven came out lower, by up to 0.4 eV (about 30% of r²SCAN's gap), and four higher, by up to 0.75. Forms in five compositions were relaxed again in cells eight times as large, in r²SCAN at the lower cutoff and with no new search. Some bare vacancies then gave their electrons to the band, and fell by 0.4 to 1.5 eV (30% of r²SCAN's gap or more), so the small cell can hold forms that a film wouldn't. They were all three neutral ones whose filled level lay within 0.3 eV of the conduction edge, three of 13 from there to 0.7, and seven of nine at +1 within 0.6, but none of 13 deeper forms. With electrons kept at the defect, 39 levels moved by 0.05 eV (root mean square; 4% of that gap), and 81 formation energies by 0.06, but 20 others, in which more than five atoms move over 0.5 Å, by 0.18 (15%). At the same structures, 16 r²SCAN levels differed in VASP by 0.04 eV, and 40 formation energies by 0.07 (root mean squares; 3 and 5% of the gap). From each method's conduction edge, 29 levels lay on average 0.57 eV higher in r²SCAN than in the RPA with G₀W₀'s edge, and 0.40 higher in HSE06 (19 and 14% of G₀W₀'s gap). DD-PBE0's and HISS's differed from the RPA's by 2 and 5% of it (root mean squares), though their gaps are 17% wider. Those tests were made before the hydroxyl was searched at −1. With about twice the starts its energy stayed within 0.05 eV at 17 of 24 sites, fell at six, by up to 0.3 eV (about 25% of r²SCAN's gap), and rose at one, by 0.4. A site then also starts from the whole cell's other minima, which lowered about one in eight, by a median of 0.3 eV and up to 1.2. Others may be missed by as much. In cells eight times as large, 20 forms with two electrons trapped beside one H were relaxed again too. Five of the nine whose filled level lay over r²SCAN's conduction edge or within 0.3 eV of it gave them to the band, but none of 11 deeper ones. With their electrons kept, their levels moved by 0.05 eV (root mean square; 3% of r²SCAN's gap). With the hydroxyl, 13 r²SCAN levels differed in VASP by 0.02 eV (2% of the gap), and 11 lay on average 0.57 eV over the RPA's, HSE06's 0.36 over, DD-PBE0's 0.04 under and HISS's 0.06 over (19, 12, 1 and 2% of G₀W₀'s gap). The correction for images puts its whole charge at the H, which by a model of two point charges lowers its level by about 0.02 eV.", "lab_check": "We found no measured thermodynamic level or formation energy of this defect in an amorphous film, so those and their trends with composition are unchecked. r²SCAN and HSE06 make H a shallow donor in crystalline ZnO, In₂O₃ and β-Ga₂O₃, as H or muonium is observed to be, while DD-PBE0 and HISS put its (+1/−1) level 0.3 eV under β-Ga₂O₃'s conduction edge. In dense amorphous InGaZnO₄ each method makes the lowest H⁺ stabler than the lowest H⁻ up to the conduction edge, in all eight cells, and in HSE06 no neutral atom was stable at any of 58 sites, as measured carriers and muons imply. A hydroxyl beside two trapped electrons, which was searched after that check, is stabler than the cell's lowest H⁺ at the edge in one of them in DD-PBE0 and HISS, and in none in r²SCAN or HSE06. With no bar set, H⁻'s filled level there (at the 50 or so sites where it stood out from the valence band) was on average 27% shallower in HSE06 than a measured state that grows with H but may be OH's, and 3 to 6% deeper in HISS and DD-PBE0. Five of hydrogen's harmonic wavenumbers in crystalline ZnO and In₂O₃ were 5.3% from measured ones in r²SCAN (root mean square, with the stretches' anharmonicity taken out), which just misses our bar of 5%. HSE06's gap of amorphous InGaZnO₄ is 21% under measured ones, and DD-PBE0's and HISS's are 8 to 9% over.", "cell": {"atoms": "In36 Zn36 O90", "side_Å": 12.77, "film's_density_g/cm³": 6.32}, "site": "cell 2, site 75, an O that was chosen at random, apart from its cell's others", "cell's_gap_eV": {"r²SCAN": 0.89, "HSE06": 2.0, "DD-PBE0": 2.66, "HISS": 2.88, "HSE06, relaxed": 2.04}, "calculated_static_permittivity_in_the_correction": 14.6, "charges": [{"charge": "+1", "starting_structures": "56, of which 15 went to another place or bonding", "hydrogen_is": "a hydroxyl", "hydrogen": [{"nearest_O_Å": 0.969, "next_O_Å": 2.36, "between_those_O_Å": 3.2, "nearest_O's_metals": "In at 2.19 Å (5 O), In at 2.48 Å (6 O), In at 2.56 Å (6 O)", "Bader_charge_e": 0.53}], "from_the_chosen_site_Å": 3.1, "film's_change": {"furthest_move": "Zn by 0.58 Å", "move_over_0.5_Å": "1 Zn", "bonds_broken": "2 Zn–O", "bonds_made": "1 Zn–O"}, "atoms_within_3.5_Å_xyz": "H 0.00 0.00 0.00; O -0.43 -0.74 0.46; Zn -0.47 2.21 -0.28; O 1.34 1.92 0.28; O -0.64 1.19 -2.00; Zn 2.44 0.36 -0.04; In -0.53 -2.31 -1.07; Zn 0.83 0.10 -2.74; In 0.80 -0.90 2.61; In -2.46 0.35 1.57; O 2.56 -0.87 1.44; O -1.79 2.34 1.10; O 0.87 -1.82 -2.46; Zn -2.47 0.43 -1.97; O 2.57 0.30 -1.96; O -1.07 0.04 3.11; O -2.41 -1.58 -1.82", "H's_wavenumbers_cm⁻¹": [3661, 838, 589], "formation_energy_eV": {"r²SCAN": -1.08, "HSE06": -0.91, "DD-PBE0": -0.62, "HISS": -0.59, "HSE06, relaxed": -0.88}, "of_which_the_images'_correction_in_r²SCAN_eV": 0.1, "to_add_for_a_free_energy_eV": {"for its H, against 0.05 bar of H₂": {"100 °C": 0.43, "250 °C": 0.55}}}, {"charge": "0", "searched_without": "any start from the hydroxyl beside trapped electrons, which with one electron may be a form too, and the lowest", "starting_structures": "2, of which 2 gave electrons to the conduction band", "no_form": "r²SCAN found none here, and the hybrids weren't tried."}, {"charge": "−1", "searched_as": "H⁻ on metal", "starting_structures": "45, of which 17 gave electrons to the conduction band and 4 went to another place or bonding", "hydrogen_is": "H on metal", "hydrogen": [{"nearest_O_Å": 2.308, "its_metals": "In at 1.75 Å (3 O), In at 1.90 Å (4 O)", "Bader_charge_e": -0.43}], "from_the_chosen_site_Å": 4.39, "film's_change": {"furthest_move": "O by 1.43 Å", "move_over_0.5_Å": "3 O and 1 In", "bonds_broken": "3 In–O", "bonds_made": "2 In–O"}, "atoms_within_3.5_Å_xyz": "H 0.00 0.00 0.00; In 0.28 1.53 -0.80; In 1.09 -1.02 1.17; O -1.76 -1.15 0.95; In -1.08 -2.17 -1.17; O 0.79 -2.58 -0.27; In -2.72 0.40 -0.18; O 0.60 0.44 2.67; O -1.65 1.59 -1.62; O -0.11 -0.92 -2.68; O 2.81 -0.43 0.05; O 0.45 2.97 0.66; O 1.65 1.36 -2.31; O -2.41 1.60 1.69; In -1.73 -0.05 2.90; O -2.79 -1.00 -1.79", "H's_wavenumbers_cm⁻¹": [1843, 929, 520], "formation_energy_eV": {"r²SCAN": 1.67, "HSE06": 1.44, "DD-PBE0": 1.14, "HISS": 0.97, "HSE06, relaxed": 1.43}, "of_which_the_images'_correction_in_r²SCAN_eV": 0.08, "a_lower_form_one_hop_away": {"hop": "from H on metal to a hydroxyl", "barrier_in_r²SCAN_eV": 0.52, "formation_energy_eV": {"r²SCAN": 1.55, "HSE06": 1.23, "DD-PBE0": 0.94, "HISS": 0.9, "HSE06, relaxed": 1.17}}, "to_add_for_a_free_energy_eV": {"for its H, against 0.05 bar of H₂": {"100 °C": 0.32}}}, {"charge": "−1", "searched_as": "a hydroxyl beside two trapped electrons", "starting_structures": "100, of which 74 gave electrons to the conduction band, 5 trapped their charge elsewhere in the film and 4 went to another place or bonding", "hydrogen_is": "a hydroxyl", "hydrogen": [{"nearest_O_Å": 0.972, "next_O_Å": 2.95, "between_those_O_Å": 3.01, "nearest_O's_metals": "Zn at 2.17 Å (5 O), In at 2.28 Å (6 O), In at 2.30 Å (6 O)", "Bader_charge_e": 0.49}], "trapped_electrons": {"of_the_highest_filled_level": "In with 3 O has 21% (and gains 0.84 e)"}, "from_the_chosen_site_Å": 3.14, "film's_change": {"furthest_move": "O by 1.51 Å", "move_over_0.5_Å": "6 O, 1 Zn and 1 In", "bonds_broken": "6 In–O and 1 Zn–O", "bonds_made": "5 In–O"}, "atoms_within_3.5_Å_xyz": "H 0.00 0.00 0.00; O 0.01 0.79 0.57; In -0.15 -1.69 -1.48; In 1.13 0.03 2.42; Zn 0.02 2.75 -0.35; In -2.09 1.25 1.40; O -0.30 1.97 -2.18; O -2.07 -0.86 -2.04; Zn 2.79 1.16 -0.30; O 0.14 -1.87 2.44; O 2.94 -0.03 1.21; Zn -2.10 1.13 -2.15; Zn 1.14 0.87 -2.96; O -0.80 0.96 3.05; O 1.26 -1.08 -2.86; O -2.89 -0.75 1.43; In 0.36 -3.23 0.78; O 1.92 2.87 0.05", "H's_wavenumbers_cm⁻¹": [3507, 716, 491], "trapped_electrons'_Kohn–Sham_level_eV": {"r²SCAN": -0.2, "HSE06": -0.77, "DD-PBE0": -1.4, "HISS": -1.29, "HSE06, relaxed": -0.86}, "formation_energy_eV": {"r²SCAN": 0.84, "HSE06": 0.55, "DD-PBE0": 0.27, "HISS": 0.22, "HSE06, relaxed": 0.54}, "of_which_the_images'_correction_in_r²SCAN_eV": 0.04, "relaxed_at_+1,_in_r²SCAN_at_the_lower_cutoff": {"over_the_form_given_at_+1_eV": 0.37, "film's_furthest_atom_from_its_first_place_Å": 1.45}}], "level_(+1/−1)_from_the_conduction_edge_eV": {"r²SCAN": 0.96, "HSE06": 0.73, "DD-PBE0": 0.44, "HISS": 0.4, "HSE06, relaxed": 0.71}, "that_level_with_each_form_at_−1_eV": {"searched as H⁻ on metal": {"r²SCAN": 1.38, "HSE06": 1.18, "DD-PBE0": 0.88, "HISS": 0.78, "HSE06, relaxed": 1.15}, "searched as a hydroxyl beside two trapped electrons": {"r²SCAN": 0.96, "HSE06": 0.73, "DD-PBE0": 0.44, "HISS": 0.4, "HSE06, relaxed": 0.71}}, "that_level_with_the_lower_forms_one_hop_away_eV": {"r²SCAN": 0.96, "HSE06": 0.73, "DD-PBE0": 0.44, "HISS": 0.4, "HSE06, relaxed": 0.71}, "stable_charge_at_the_conduction_edge,_before_any_hop": {"r²SCAN": "+1", "HSE06": "+1", "DD-PBE0": "+1", "HISS": "+1", "HSE06, relaxed": "+1"}, "those_methods_agree_on_it": true, "notes": ["In the first form at −1, it settled outside the places or the bonding that were searched, and the values are for where it went.", "In the second form at −1, in r²SCAN, the highest filled level lies over the conduction edge or within 0.3 eV of it, so in a larger cell the band may take its electrons.", "In the second form at −1, the film doesn't go back once the defect is undone, but in r²SCAN stays 0.24 eV over where it began."], "note_on_the_runs": "A run of rough relaxations has up to four, with the time of all and the steps of the longest.", "run_times": ["rough r²SCAN relaxations of a search, in our DFT code, 35 runs (162 to 163 atoms): 50 to 446 s each on 8 vCPUs (AMD EPYC).", "relaxations with a learned potential, and not DFT, 2 runs (163 atoms): 4 to 6 s each on one shared H100.", "r²SCAN relaxation and single point, in our DFT code, 6 runs (162 to 163 atoms): 179 to 269 s each on 8 vCPUs (AMD EPYC, Intel Xeon).", "single points in HSE06, DD-PBE0, HISS, with the search for lower states, in our DFT code, 3 runs (162 to 163 atoms): 45 to 70 s each on one H200.", "HSE06 relaxation and single point, in our DFT code, 3 runs (162 to 163 atoms): 24 to 30 s each on one H200.", "r²SCAN force constants by finite differences, in our DFT code, 3 runs (163 atoms): 211 to 456 s each on 8 vCPUs (AMD EPYC).", "the molecule H₂ in each method, in our DFT code (2 atoms): 56 s on one H200.", "rough r²SCAN relaxations of a search, in our DFT code, 27 runs (162 to 163 atoms): 445 to 2,438 s each on 4 vCPUs (AMD EPYC, Intel Xeon).", "single points in HSE06, DD-PBE0, HISS, with the search for lower states, in our DFT code (163 atoms): 38 s on one H100.", "HSE06 relaxation and single point, in our DFT code (163 atoms): 28 s on one H100.", "single points in r²SCAN, HSE06, DD-PBE0, HISS, with the search for lower states, in our DFT code (162 atoms): 122 s on one H200.", "single points in HSE06, with the search for lower states, in our DFT code (162 atoms): 38 s on one H200."]}